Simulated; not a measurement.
{"formula": "AgBi2InS5", "space_group": "Cmc2_1", "property": "point defect", "of": {"defect": "Dy on Bi's site", "site": ["Bi", "4a", 0, 0.347, 0.2778]}, "method": {"name": "HSE06 supercell at one k-point, with the atoms held where r²SCAN left them after a search in PBEsol, and corrected for its size, with the 4f electrons of Dy held in the core, as many as Dy³⁺ has", "program": "VASP 6.6.1, with our DFT code for the band gap and the permittivities, and pydefect 0.10.1 for the correction", "known_error": "This sort of defect wasn't checked systematically, but donors' levels deeper than 0.1 eV were 0.3 eV from measured ones on average, and anion vacancies' 0.5 eV; any level at which the 4f shell of Dy gains or loses an electron is missing, and so is any charge that needs one."}, "notes": ["The 4f electrons of Dy are held in the core, so any band edge, level or trapping that they would bring is left out.", "An electron that might trap itself beside it wasn't sought. This Dy has no valence electron left to give once the defect's charge is 0, so at +2 the further holes are on the host's atoms. Only the nearest neighbours are listed, so longer bonds may be left out.", "The remaining notes are on the crystal's structure and ground state.", "r²SCAN puts Cu's and Ag's filled d levels too high, so such a compound's gap is typically 0.6 to 1.1 eV too narrow, and can close.", "With spin–orbit coupling a gap in r²SCAN is usually too narrow, so it needn't be nearer the real one than the gap without."], "structure": {"cell": {"a": 3.923, "b": 17.691, "c": 12.714}, "sites": [["Ag", "4a", 0, 0.0124, 0], ["Bi", "4a", 0, 0.347, 0.2778], ["Bi", "4a", 0, 0.4047, 0.7338], ["In", "4a", 0, 0.2937, 0.9828], ["S", "4a", 0, 0.0033, 0.6972], ["S", "4a", 0, 0.1453, 0.924], ["S", "4a", 0, 0.2064, 0.329], ["S", "4a", 0, 0.2192, 0.6136], ["S", "4a", 0, 0.4347, 0.9328]], "relaxed_in": "r²SCAN", "starting_structure": "a calculated one from the Alexandria database"}, "values": {"host_band_gap_eV": 1.86, "stable_charges": null, "transition_levels": [{"charges": "+2/0", "above_valence_band_eV": null, "below_conduction_band_eV": null}, {"charges": "0/-2", "above_valence_band_eV": null, "below_conduction_band_eV": null}]}, "ground_state": {"method": "r²SCAN", "program": "our DFT code", "energy_above_hull_meV_per_atom": 46, "magnetic_order": "none"}, "notes_on_the_results": {"notes": ["Charges from +2 to −2 were calculated, in a supercell of 54 atoms whose images lie 10.6 Å apart. There, at one mean-value k-point, away from Γ, VASP relaxed 20 defect structures with PBEsol, and then, with r²SCAN, the best at each charge that the defect held. A relaxation stops, often at its first step in the second functional, once it is predicted to gain under 4 meV more in the first or 8 meV in the second, and that gain is counted. One that runs out of steps may have up to 50 meV left. The size correction (after Kumagai and Oba) uses a static permittivity of 16 to 84 by axis. Of two sites it is on the one that is lowest at a charge of 0, by 0.02 eV in PBEsol. Its other charges were started only there, and on another site its levels may differ.", "VASP then ran HSE06 on three of the defect's structures and on the perfect cell, with the atoms held. Those are the states that were stable in r²SCAN or might become so, and the hybrid hasn't tested any other charge. The valence-band top is the perfect cell's highest level, moved by r²SCAN's step from its k-point to the true top, and the gap of 1.9 eV is HSE06's by our DFT code. These values leave out spin–orbit coupling, which narrows the ground state's gap by 0.33 eV.", "As the Fermi level rises through the gap, the defect's charge seems to go from +2 to 0, then −2. (+2/0) isn't settled: at a charge of +1, its electron might trap itself in so polar a crystal, and no distortion that would trap it was calculated. Whatever that state's energy, the charges +2 and 0 cross 0.06 eV above the valence-band top and 1.80 eV below the conduction-band bottom. The charge of 0 may not be stable at all, since the state at a charge of +1 may lie lower. (0/−2) isn't settled: at a charge of −1, its hole might trap itself in so polar a crystal, and no distortion that would trap it was calculated. Whatever that state's energy, the charges 0 and −2 cross 1.71 eV above the valence-band top and 0.15 eV below the conduction-band bottom. The charge of 0 may not be stable at all, since the state at a charge of −1 may lie lower.", "Counting from the valence-band top, the study from r²SCAN's energies, in the same gap, has (0/−2) unsettled at 1.67 eV.", "At a charge of 0, it has 7 S at 2.79 to 2.99 Å, where Bi had 5 S at 2.57 to 3.09 Å, and lies 0.4 Å off the site. At a charge of −2, it has 7 S at 2.81 to 3.02 Å and 1 In at 3.18 Å, where Bi had 5 S at 2.57 to 3.09 Å, and lies 0.6 Å off the site, and one S atom has moved 1.0 Å away from the defect's site. At a charge of +2, it has 7 S at 2.70 to 2.95 Å, where Bi had 5 S at 2.57 to 3.09 Å, and lies 0.7 Å off the site, and one Ag atom has moved 1.1 Å away from the defect's site, and two S have formed a bond of 2.10 Å."]}, "run_times": {"this_property": ["Our DFT code, r²SCAN single point (18 atoms, 24 k-points): 15 s on 4 vCPUs (AMD EPYC).", "Our DFT code, HSE06 single point with band energies (18 atoms, 60 k-points, bands at 3 k-points): 4.1 min on 32 vCPUs (Intel Xeon).", "Our DFT code, r²SCAN single point with band energies (18 atoms, 81 k-points, bands at 4 k-points): 27 s on 4 vCPUs (AMD EPYC).", "Our DFT code, r²SCAN DFPT Γ-point phonons, permittivity and Born charges with their ground state (18 atoms, 81 k-points, further k-points of its own for the field's response): 2.9 min on 16 vCPUs (AMD EPYC).", "Our DFT code, r²SCAN DFPT Γ-point phonons with their ground state (18 atoms, 240 k-points): 4.5 min on 16 vCPUs (AMD EPYC).", "pydefect, finite-size charge corrections, 18 runs: 2 to 6 s each on 4 vCPUs, summing to 52 s.", "Its runs, timed or not, include those on the perfect crystal, and the semilocal search for the defect's structures."]}}